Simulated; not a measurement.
{"formula": "Ag5ZnAl", "space_group": "Cmcm", "property": "relaxed structure and formation energy", "method": {"name": "r²SCAN", "program": "dft", "known_error": "On alloys and other crystals with few anions or none in our tests, it missed measured formation enthalpies by 0.05 eV per atom and volumes by 1.5% on average. Its competing phases and elements may have used any of our builds. Put on one zero, their energies agreed within 0.13 meV per atom in nine of ten, but about one magnetic run in fifty ended in another state."}, "notes": ["A learned potential took the relaxation's first steps, and DFT finished it. No distortion of lower symmetry was looked for, except any that an order of spins or orbitals brings, so the crystal may be unstable against one.", "The hull is built from a list of measured and predicted phases of these elements, in the same method. Most of those were relaxed by a learned potential and then loosely by DFT, which in a few left the potential's cell as it was.", "In our tests the cohesive energies of 22 transition metals missed by 0.4 eV per atom on average, and a compound carries its elements' errors in proportion.", "The states at the Fermi level are averaged over about 0.1 eV.", "A label such as Ag1 counts that element's sites, in the structure's order.", "The formation energy is relative to fcc Ag, hcp Zn and fcc Al.", "Our list of phases has no other structure of this formula, so none was compared."], "structure": {"cell": {"a": 7.416, "b": 5.994, "c": 10.799}, "sites": [["Ag", "4c", 0, 0.0545, 0.25], ["Ag", "16h", 0.2, 0.3593, 0.1111], ["Zn", "4c", 0, 0.6337, 0.25], ["Al", "4a", 0, 0, 0]], "relaxed_in": "r²SCAN", "before_relaxation": {"source": "a calculated one from the Alexandria database", "space_group": "Cmcm", "cell": {"a": 7.333, "b": 6.176, "c": 10.948}, "sites": [["Ag", "4c", 0, 0.0516, 0.25], ["Ag", "16h", 0.2004, 0.3566, 0.111], ["Zn", "4c", 0, 0.6363, 0.25], ["Al", "4a", 0, 0, 0]]}}, "values": {"formation_energy_eV_per_atom": 0.007, "energy_above_hull_meV_per_atom": 66, "cohesive_energy_eV_per_atom": 2.77, "band_gap_eV": 0.0, "states_at_fermi_level_per_eV_per_atom": 0.28, "unenhanced_sommerfeld_coefficient_mJ_per_K2_per_mol_of_atoms": 0.66, "density_g_per_cm3": 8.74, "volume_Å3_per_atom": 17.14, "magnetic_order": "none", "dimensions_of_bonding": 3, "is_polar": false, "nearest_neighbours_Å": {"Ag–Zn": 2.52, "Ag–Al": 2.66}, "neighbours": {"Ag1": "1 Zn at 2.52 Å, 2 Al at 2.72 Å and 8 Ag (4 at 2.79 and 4 at 2.93 Å)", "Ag2": "2 Al at 2.66 and 2.88 Å, 2 Zn at 2.68 and 3.00 Å and 8 Ag at 2.79 to 3.09 Å", "Zn": "9 Ag (1 at 2.52, 4 at 2.68 and 4 at 3.00 Å)", "Al": "10 Ag (4 at 2.66, 2 at 2.72 and 4 at 2.88 Å)"}, "shortest_distances_of_other_pairs_Å": {"Zn–Al": 3.48}, "lowest_mixture_of_other_formulas": [{"formula": "Ag4Al", "space_group": "P2_13", "share_of_atoms": 0.714, "formation_energy_eV_per_atom": -0.062, "structure_is_by_analogy": true}, {"formula": "Ag6Zn7", "space_group": "R-3m", "share_of_atoms": 0.232, "formation_energy_eV_per_atom": -0.052, "structure_is_from": "Alexandria"}, {"formula": "Ag2Zn", "space_group": "P-62m", "share_of_atoms": 0.054, "formation_energy_eV_per_atom": -0.038, "structure_is_from": "Alexandria"}], "energy_above_that_mixture_meV_per_atom": 66}, "notes_on_the_results": {"notes": ["No lower state came from starting with parallel spins."]}, "run_times": {"relaxation_and_ground_state": ["The learned potential PET-MAD, first guess at the structure, which DFT may not use (14 atoms): 13 s on 4 vCPUs (AMD EPYC).", "r²SCAN single point, 4 runs (14 atoms): from 16 s (144 k-points, light settings) to 29 s (144 k-points, spin-polarised, light settings) on 4 vCPUs, summing to 93 s.", "r²SCAN single point (14 atoms, 432 k-points): 7 s on 16 vCPUs (AMD EPYC).", "r²SCAN relaxation (14 atoms, 180 k-points, 6 steps): 7 s on 16 vCPUs (AMD EPYC).", "r²SCAN single point with band energies (14 atoms, 192 k-points, bands at 182 k-points): 22 s on 16 vCPUs (Intel Xeon).", "Together these used 17 vCPU-minutes."]}}